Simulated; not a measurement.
{"formula": "LaNbO4", "space_group": "I4_1/a", "property": "Bader charges", "method": {"name": "r²SCAN, with Bader's analysis of the density", "program": "our DFT code", "known_error": "In our tests on over 100 crystals, our DFT code's and VASP's mean charges of an element differed by 0.01 e in the median, and by about 0.3 e at most, in perchlorates, where our DFT code's match a calculation with all the electrons."}, "notes": ["A Bader charge is not an oxidation state: in a salt it's usually smaller, and in an alloy it also counts how the atoms share the space.", "Our own script averages the atoms' charges, and gives any maximum of the density on a bond between two like atoms of a non-metal or metalloid to those atoms.", "The remaining notes are on the crystal's structure and ground state.", "In a wide-gap oxide of Ti, V, Nb, Ta, Mo or W, the gap in r²SCAN is typically 0 to 15% below the measured edge of absorption, by our tests."], "values": {"mean_charges_e": {"La": 2.26, "Nb": 2.75, "O": -1.25}, "mean_basin_volumes_Å3": {"La": 17.6, "Nb": 10.3, "O": 14.3}}, "structure": {"origin_choice": 2, "cell": {"a": 5.406, "c": 11.625}, "sites": [["La", "4a", 0, 0.25, 0.125], ["Nb", "4b", 0, 0.25, 0.625], ["O", "16f", 0.1609, 0.0067, 0.7109]], "relaxed_in": "r²SCAN", "starting_structure": "a calculated one from the Materials Project"}, "ground_state": {"method": "r²SCAN", "program": "our DFT code", "energy_above_hull_meV_per_atom": 0, "magnetic_order": "none"}, "run_times": {"this_property": ["Our DFT code, r²SCAN single point with Bader charges (12 atoms, 245 k-points): 17 s on 4 vCPUs (AMD EPYC)."]}}